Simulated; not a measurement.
{"subject": "Diffusion of one Ti adatom on bare TiN(111), ending in Ti", "series": ["Adatoms on bare TiN(111), ending in Ti, in which the adatom changes", "Ti adatoms on bare faces of compounds and semiconductors, in which the substrate changes"], "substrate": "The cell has Ti₄₈N₃₆O₁₂ and one adatom, in 10.35 × 10.35 Å at 120°, and is 23.7 Å high. The slab was cut from the bulk crystal, with 7 atomic layers, of which 4 are Ti. The lowest 3 are held at the bulk's places. A held layer of O covers its back. Its lattice constants are r²SCAN+rVV10's. This slab's lowest state is magnetic in r²SCAN+rVV10, and more weakly so in RPBE, which wasn't checked against a measurement. In rev-vdW-DF2 the slab's moments of over 0.3 μB are all parallel. The clean slab was relaxed in each semilocal method, also from one random shake, which found nothing lower by over 0.02 eV.", "method": {"rev-vdW-DF2": "Plane-wave PAW in the DFT code, with a cutoff of 510 eV (the middle of a smooth one), 3 × 3 k-points centred on Γ, Gaussian smearing of 0.15 eV extrapolated to zero, and a dipole correction. Spin is collinear, with a free moment. Each site and saddle is converged to 0.03 eV/Å on DFT's own forces, and each saddle's DFT curvature along its path is negative or nearly zero, unless a doubt says otherwise. Forces had an SCF tolerance of 1e-6 eV an atom, which is looser than the default. Each energy had the default, and the program's search for lower electronic states. In a magnetic slab that search keeps the order of the slab's moments.", "r²SCAN+rVV10": "Converged in the same way in the same cell, with a cutoff of 570 eV. Its points began at rev-vdW-DF2's, and it had no search of its own for other sites or paths.", "RPBE": "Converged in the same way in the same cell, with a cutoff of 510 eV. rev-vdW-DF2's points didn't give its barriers, so it had a search of its own, from those paths.", "search": "The learned potential PET-MAD-S v1.6.0 and then PET-OMAD-S v1.0.0, corrected to this case's 171 rev-vdW-DF2 points, proposed the structures. From 6 unlike places it found 4 sites and traced 5 paths between sites. Exchange with the surface's atoms isn't covered. Every energy here is DFT's, but which sites a saddle joins, and the stability of each point in other directions, rest on that corrected potential.", "left_out": "The energies have no zero-point or thermal part, and no spin–orbit coupling. The cell is neutral, and the surface has no defects but those named."}, "known_errors": ["Against 87 measured barriers on flat faces, mostly of metals, r²SCAN+rVV10's median error is 26% (0.08 eV), more often too high than too low, which misses our mark of 20%. Between cases that share an adatom or a substrate and differ by over 0.1 eV, it has the right order in 169 of 186 pairs, with a mean error of 47% of the mean difference. The measurements have errors too, and those of different laboratories sometimes differ severalfold. Only 9 of them aren't on metals (Ge(001), Si(001), TiO2(110), graphene), and there the median error is 31% (0.09 eV), or 26% in PBEsol.", "Against 26 measured adsorption energies of metal atoms, nearly all on metals, r²SCAN+rVV10's median error is 26% (0.53 eV; always guessing the measured median gives 15%), and it binds too strongly in 21. That misses our mark of 10%.", "A harder search from other starts, begun on another potential, was made for 19 random cases of this sort (4 slower ones, on the less symmetric faces above all, had not ended, and may do worse). It changed 1 of 18 barriers by over 0.03 eV (+0.12 eV), and 3 more had a value in only one of the searches. Rearranged structures are only met by chance, and it met one over 0.1 eV below the usual search's lowest in 4 of those cases. In one its lowest site was 0.1 eV (3%) lower.", "Thicker or wider slabs of this sort weren't tried with an adatom."], "meanings": "An adsorption energy is from the clean slab and the free atom, and is negative where the atom binds. A barrier for hopping is the highest saddle on the lowest route that was found from the adatom's lowest site to a copy of it, less that site's energy. A structure counts as rearranged, and not as a site, if an atom of the slab has left its place, or if the adatom lies over 2 Å below where it would touch the slab from above (by covalent radii).", "doubts": ["Some of these results are doubtful; see the notes after them."], "energies_eV": {"barrier for hopping, in the easiest direction": {"rev-vdW-DF2": 0.098, "r²SCAN+rVV10": 0.097, "RPBE": 0.1}, "adsorption energy": {"rev-vdW-DF2": -4.652, "r²SCAN+rVV10": -4.416, "RPBE": -4.193}}, "agreement_between_methods": ["The barrier for hopping spans 0.003 eV among these 3 methods, or 3% of their mean size.", "The adsorption energy spans 0.459 eV among these 3 methods, or 10% of their mean size.", "They agree on the sign of each energy that more than one of them gives."], "rates_per_second": {"about": "At 25, 100, 250 and 400 °C, for crossing one copy of that saddle from the site that its barrier counts from, by transition-state theory with no tunnelling or recrossing. Every method takes rev-vdW-DF2's prefactors, which treat the adatom alone, on a held slab, as a quantum harmonic oscillator. The prefactors haven't been checked against measurements, and an error of 0.1 eV in a barrier changes a rate 49-fold at 25 °C and 5.6-fold at 400 °C.", "hopping, in the easiest direction": {"prefactor": "2.4e12, 2.4e12, 2.4e12, 2.4e12 (from vibrations of 1.8, 1.8 and 6.5 THz at the site, and 1.4 and 6.4 THz across the saddle)", "note": "The barrier is under 3 kT from 250 °C in rev-vdW-DF2, r²SCAN+rVV10 and RPBE. The motion is then no longer by separate hops, and the rate is only a scale.", "rev-vdW-DF2": "5.4e10, 1.2e11, 2.8e11, 4.5e11", "r²SCAN+rVV10": "5.6e10, 1.2e11, 2.8e11, 4.6e11", "RPBE": "5.0e10, 1.1e11, 2.6e11, 4.3e11", "fastest_over_slowest": "1.1, 1.1, 1.1, 1.1"}}, "routes_in_rev-vdW-DF2": {"barrier for hopping, in the easiest direction": "Routes of this height span the whole plane. On the corrected potential one of them has 6 moves, of 0.5, 0.5, 0.9, 0.9, 0.5 and 0.5 Å, and advances by (0.0, -3.0) Å."}, "sites_and_saddles_in_rev-vdW-DF2": {"lowest site": {"nearest_neighbours_A": "3 Ti at 2.67", "height_over_the_clean_slab's_outermost_atom_A": 2.04, "most_displaced_atom_of_the_slab": "Ti, by 0.06 Å", "adatom's_Bader_charge_e": -0.06, "adatom's_Hirshfeld_moment_muB_along_the_top_layer's": -1.63, "change_in_the_work_function_eV": -0.66, "atoms_around_the_adatom_A": "Ti 0.00 0.00 0.00; Ti 0.84 -1.46 -2.08; Ti 0.84 1.46 -2.08; Ti -1.69 0.00 -2.07; N 1.72 0.00 -3.20; N -0.86 -1.49 -3.20; N -0.86 1.49 -3.20; Ti 3.40 0.00 -2.02; Ti -1.70 -2.94 -2.02; Ti -1.70 2.95 -2.02"}, "saddle of the hop": {"energy_over_the_lowest_site_eV": 0.098, "nearest_neighbours_A": "2 Ti at 2.64, 1 Ti at 2.81", "height_over_the_clean_slab's_outermost_atom_A": 2.06, "most_displaced_atom_of_the_slab": "N, by 0.10 Å", "adatom's_Bader_charge_e": 0.03, "adatom's_Hirshfeld_moment_muB_along_the_top_layer's": -1.7, "change_in_the_work_function_eV": -0.68, "adatom's_rough_share_of_the_motion_along_the_path": 0.98, "atoms_around_the_adatom_A": "Ti 0.00 0.00 0.00; Ti 1.58 -0.18 -2.11; Ti -0.95 1.28 -2.11; Ti -0.94 -1.63 -2.08; N -0.11 -0.18 -3.26; Ti 1.60 2.77 -2.03; Ti 1.61 -3.14 -2.04; Ti -3.53 -0.18 -2.04"}}, "in_the_other_searches": {"RPBE": {"lowest site": {"nearest_neighbours_A": "3 Ti at 2.71", "size_of_the_adatom's_moment_muB": 1.74}, "saddle of the easiest hop": {"nearest_neighbours_A": "1 Ti at 2.65, 1 Ti at 2.66, 1 Ti at 2.92", "size_of_the_adatom's_moment_muB": 1.8}}}, "clean_surface": {"work_function_eV": {"rev-vdW-DF2": 4.71, "r²SCAN+rVV10": 4.57, "RPBE": 4.34}, "top_layer's_d_band_centre_from_the_Fermi_level_eV": {"rev-vdW-DF2": {"Ti": 1.06}}, "largest_Hirshfeld_moment_of_an_atom_muB": {"rev-vdW-DF2": 0.62, "r²SCAN+rVV10": 0.79, "RPBE": 0.7}}, "free_atom": {"moment_muB": {"rev-vdW-DF2": 3.5, "r²SCAN+rVV10": 4.0, "RPBE": 3.7}, "note": "Each is that method's lowest state, while the real atom has 2 unpaired electrons (by ASE's table)."}, "notes_on_the_results": {"doubts": ["The search in rev-vdW-DF2 ended with a site or path that DFT hadn't converged and that might change a barrier.", "For the lowest site, the program warned in RPBE that it couldn't confirm the electronic state as the lowest."]}, "run_times": ["r²SCAN+rVV10 relaxation of a clean slab (96 atoms): 1,383 s on 16 vCPUs (AMD EPYC).", "rev-vdW-DF2 relaxation of a clean slab, 2 runs (96 atoms): 55 to 459 s each on 16 vCPUs (AMD EPYC).", "search for sites and paths on the learned potential PET-MAD-S v1.6.0 (97 atoms): 82 s on 8 vCPUs (AMD EPYC).", "rev-vdW-DF2 single points that steer the search in the DFT code, 7 runs (97 atoms): 181 to 925 s each on 16 vCPUs (AMD EPYC, Intel Xeon).", "search for sites and paths on the learned potential PET-OMAD-S v1.0.0, corrected to the DFT points so far, 23 runs (97 atoms): 173 to 1,090 s each on 8 vCPUs (AMD EPYC, Intel Xeon).", "rev-vdW-DF2 points that settle a minimum, and its search for lower states, in the DFT code, 7 runs (97 atoms): 1,057 to 2,162 s each on 16 vCPUs (AMD EPYC, Intel Xeon).", "rev-vdW-DF2 points that settle a saddle, and its search for lower states, in the DFT code, 11 runs (97 atoms): 1,226 to 10,793 s each on 16 vCPUs (AMD EPYC, Intel Xeon).", "rev-vdW-DF2 single point of a clean slab, with the search for lower states, in the DFT code (96 atoms): 538 s on 16 vCPUs (AMD EPYC).", "rev-vdW-DF2 states of a free atom in the DFT code (1 atoms): 124 s on 8 vCPUs (AMD EPYC).", "rev-vdW-DF2 single points for the adatom's vibrations in the DFT code, 2 runs (97 atoms): 683 to 754 s each on 16 vCPUs (AMD EPYC 9755, Intel Xeon 6975P-C).", "r²SCAN+rVV10 single point of a clean slab, with the search for lower states, in the DFT code (96 atoms): 1,180 s on 16 vCPUs (AMD EPYC).", "r²SCAN+rVV10 states of a free atom in the DFT code (1 atoms): 54 s on 8 vCPUs (AMD EPYC).", "r²SCAN+rVV10 points that settle a saddle, and its search for lower states, in the DFT code (97 atoms): 4,688 s on 32 vCPUs (AMD EPYC).", "r²SCAN+rVV10 points that settle a minimum, and its search for lower states, in the DFT code, 2 runs (97 atoms): 1,952 to 2,244 s each on 32 vCPUs (AMD EPYC, Intel Xeon).", "RPBE relaxation of a clean slab, 2 runs (96 atoms): 45 to 466 s each on 16 vCPUs (AMD EPYC).", "RPBE single point of a clean slab, with the search for lower states, in the DFT code (96 atoms): 516 s on 16 vCPUs (AMD EPYC).", "RPBE states of a free atom in the DFT code (1 atoms): 61 s on 8 vCPUs (AMD EPYC).", "RPBE points that settle a saddle, and its search for lower states, in the DFT code, 4 runs (97 atoms): 4,716 to 9,504 s each on 16 vCPUs (AMD EPYC 9755, Intel Xeon 6975P-C).", "RPBE points that settle a minimum, and its search for lower states, in the DFT code, 3 runs (97 atoms): 1,719 to 3,042 s each on 16 vCPUs (Intel Xeon 6975P-C).", "RPBE single points that steer the search in the DFT code, 3 runs (97 atoms): 338 to 774 s each on 16 vCPUs (AMD EPYC 9755, Intel Xeon 6975P-C).", "RPBE single points that steer the search in the DFT code (97 atoms): 17 s on one H100.", "RPBE points that settle a minimum, and its search for lower states, in the DFT code, 6 runs (97 atoms): 70 to 173 s each on one H100.", "RPBE points that settle a saddle, and its search for lower states, in the DFT code, 9 runs (97 atoms): 51 to 258 s each on one H100."]}